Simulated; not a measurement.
{"film": "amorphous In₂O₃ (in cells of 150 atoms)", "defect": "a proton", "series": "Protons in whole cells of amorphous oxides, from film to film", "method": "Plane-wave PAW DFT in our DFT code, at the one k-point (¼, ¼, ¼) and at the film's own fixed lattice. r²SCAN found the structures, with the middle of a smooth cutoff at 330 eV in the searches and then at 540 eV. HSE06, DD-PBE0 and HISS are single points at those structures, at 510 eV. DD-PBE0 has 1/ε∞ = 0.238 of exact exchange, by the film's calculated ε∞, and HISS is a double range-separated hybrid. An even number of electrons was relaxed without spin, and then tested for a lower magnetic state in r²SCAN, but not in the hybrids. \"HSE06, relaxed\" has each structure converged again in HSE06. The search alone was at the k-point (½, ½, ½). A site is named by the metals about its O in the perfect film. The proton was relaxed from three starts on every O, and from more on the lower ones, with no anneal of the film. The hydride was relaxed in holes throughout the cell, and again about the lowest. A minimum or a hop wasn't kept if its atoms that move over 0.5 Å are 20 or more, and form a chain across the cell, and so join their own images. A glass can relax for good when it's disturbed. So at low or limiting minima the defect was undone and the film relaxed, and any gain of over 0.05 eV was added back there, and at each minimum that is nearer to that film than to the first. That test can miss a gain, so a low site may still owe some of its depth to one. It can also find a gain that a form hadn't taken, which puts that form too high. At −1, H was also searched throughout the cell as a hydroxyl beside two electrons that metals trap, mostly by drawing two metals together as the O between them made way, or by making room for a lone pair on any Sn, Sb or Ge. That search was at (¼, ¼, ¼), and passed over any form whose undoing left the glass itself lower. Each such form has its own correction for images. It had no hops, so how fast it arises is unknown. The table's energies are r²SCAN single points at 540 eV on the search's structures. An O's lowest minimum may also be one that the search for hops came upon, and the low sites were searched hardest. The cell's lowest were relaxed again at 540 eV. A linear fit of ours, of the hybrids' energies to interatomic distances, then picked any further minima of charge +1 that a hybrid might put under the lowest, and up to three of those were converged too. One was passed over if it lay in another relaxed film, or if its own or a neighbour's undoing showed a gain in r²SCAN, or by that fit one of over half its depth in a hybrid. No value is the fit's. A formation energy has the Fermi level at the same method's conduction edge, with the atoms at rest, counts O from ½O₂ and H from ½H₂, and has Kumagai and Oba's correction for a charge's images, as the mean over the cell's converged structures at that charge. The level is the Fermi level at which the lowest forms that were found at the two charges tie, wherever they lie in the cell. It's counted from that edge, so one in the gap is negative. Lengths, charges and harmonic wavenumbers are r²SCAN's. A metal counts as bonded to O and to H within 2.65 and 2.45 Å for In. A bond to O is broken or made if it passes that by 0.15 Å on both sides.", "film's_making": "The film is modelled by 6 cubic and periodic cells of 150 atoms, with no surface and no hydrogen of their own. They're fully oxidised (In at +3), so no cation dopes them, and they have no carriers. A learned potential cooled each from a melt, at 30 K/ps from 1,900 to 700 K, at no pressure. 6 more of this film's cells were dropped for beginning to crystallise. r²SCAN relaxed the cells to zero pressure, though a cube keeps a shear stress, mostly of 1 to 2 GPa, and aged them: it put a vacancy (neutral, and +2) or a proton at each O, or a hydride beside each metal atom, relaxed, undid that and relaxed again, and kept forms that were over 0.04 eV lower with no O–O or metal–metal bond. A wider search can still find lower ones. A sputtered or ALD film isn't made so, and its structure may differ.", "known_errors": "The following tests are of the same methods in amorphous In–Ga–Zn oxides, and not in this film. In six cells of different compositions, r²SCAN's search for the proton went on with more starts at every O and about 70% more hops, which lowered the lowest site in one, by 0.06 eV. An anneal by a learned potential, of 32 ps at up to 900 K, then led to a deeper site in two, by 0.12 and 0.18 eV (9 and 15% of the long-range barrier), or in all six, by up to 0.5, if changes that span the cell count. None of those cells was of lowered density. Some of a site's depth in a hybrid may be a gain of the film's that r²SCAN lacks. The remaining tests were of defects at single sites in such films. Forms in five compositions were relaxed again in cells eight times as large, in r²SCAN at the lower cutoff and with no new search. Some bare vacancies then gave their electrons to the band, and fell by 0.4 to 1.5 eV (30% of r²SCAN's gap or more), so the small cell can hold forms that a film wouldn't. They were all three neutral ones whose filled level lay within 0.3 eV of the conduction edge, three of 13 from there to 0.7, and seven of nine at +1 within 0.6, but none of 13 deeper forms. With electrons kept at the defect, 39 levels moved by 0.05 eV (root mean square; 4% of that gap), and 81 formation energies by 0.06, but 20 others, in which more than five atoms move over 0.5 Å, by 0.18 (15%). At the same structures, 16 r²SCAN levels differed in VASP by 0.04 eV, and 40 formation energies by 0.07 (root mean squares; 3 and 5% of the gap). From each method's conduction edge, 29 levels lay on average 0.57 eV higher in r²SCAN than in the RPA with G₀W₀'s edge, and 0.40 higher in HSE06 (19 and 14% of G₀W₀'s gap). DD-PBE0's and HISS's differed from the RPA's by 2 and 5% of it (root mean squares), though their gaps are 17% wider. Those tests were made before the hydroxyl was searched at −1. With about twice the starts its energy stayed within 0.05 eV at 17 of 24 sites, fell at six, by up to 0.3 eV (about 25% of r²SCAN's gap), and rose at one, by 0.4. A site then also starts from the whole cell's other minima, which lowered about one in eight, by a median of 0.3 eV and up to 1.2. Others may be missed by as much. In cells eight times as large, 20 forms with two electrons trapped beside one H were relaxed again too. Five of the nine whose filled level lay over r²SCAN's conduction edge or within 0.3 eV of it gave them to the band, but none of 11 deeper ones. With their electrons kept, their levels moved by 0.05 eV (root mean square; 3% of r²SCAN's gap). With the hydroxyl, 13 r²SCAN levels differed in VASP by 0.02 eV (2% of the gap), and 11 lay on average 0.57 eV over the RPA's, HSE06's 0.36 over, DD-PBE0's 0.04 under and HISS's 0.06 over (19, 12, 1 and 2% of G₀W₀'s gap). The correction for images puts its whole charge at the H, which by a model of two point charges lowers its level by about 0.02 eV.", "lab_check": "Nothing that this method gives for defects in this film has been checked against measurements. Against six measured amorphous oxides with Sn or Mg, HSE06's gaps were on average 31% too narrow, and HISS's and DD-PBE0's 12 and 15% off (root mean squares). What follows is of the same method in oxides of In, Ga and Zn alone. We found no measured thermodynamic level or formation energy of this defect in an amorphous film, so those and their trends with composition are unchecked. r²SCAN and HSE06 make H a shallow donor in crystalline ZnO, In₂O₃ and β-Ga₂O₃, as H or muonium is observed to be, while DD-PBE0 and HISS put its (+1/−1) level 0.3 eV under β-Ga₂O₃'s conduction edge. In dense amorphous InGaZnO₄ each method makes the lowest H⁺ stabler than the lowest H⁻ up to the conduction edge, in all eight cells, and in HSE06 no neutral atom was stable at any of 58 sites, as measured carriers and muons imply. A hydroxyl beside two trapped electrons, which was searched after that check, is stabler than the cell's lowest H⁺ at the edge in one of them in DD-PBE0 and HISS, and in none in r²SCAN or HSE06. With no bar set, H⁻'s filled level there (at the 50 or so sites where it stood out from the valence band) was on average 27% shallower in HSE06 than a measured state that grows with H but may be OH's, and 3 to 6% deeper in HISS and DD-PBE0. Five of hydrogen's harmonic wavenumbers in crystalline ZnO and In₂O₃ were 5.3% from measured ones in r²SCAN (root mean square, with the stretches' anharmonicity taken out), which just misses our bar of 5%. HSE06's gap of amorphous InGaZnO₄ is 21% under measured ones, and DD-PBE0's and HISS's are 8 to 9% over.", "cell": {"name": "cell 2", "atoms": "In60 O90", "side_Å": 12.61, "film's_density_g/cm³": 7.01, "defects_per_cm³": "5e+20"}, "table_in_r²SCAN": {"columns": "the O and its metals; and at its lowest minimum, H's distances to that O and to the next in Å, the furthest move of an atom of the film in Å, and the energy. Energies are in eV, over the table's lowest.", "rows": ["60 In4 0.984 1.92 0.9 1.39", "61 In4 1.007 1.60 0.7 1.38", "62 In4 0.972 2.26 0.4 0.69", "63 In4 1.073 1.35 0.8 1.21", "64 In3 1.032 1.50 1.1 1.01", "65 In4 1.009 1.61 0.7 0.73", "66 In3 0.971 2.65 0.6 0.89", "67 In3 1.019 1.55 0.8 0.25", "68 In4 0.995 1.68 0.6 1.20", "69 In4 1.007 1.58 0.6 0.94", "70 In4 0.976 2.06 0.5 1.24", "71 In4 0.992 1.76 0.8 0.80", "72 In4 0.991 1.80 0.5 0.97", "73 In4 1.053 1.45 0.8 0.37", "74 In3 0.973 2.24 0.8 1.15", "75 In4 0.970 2.16 0.8 1.13", "76 In4 1.044 1.50 0.4 1.46", "77 In4 1.016 1.46 0.3 1.57", "79 In4 0.987 1.79 0.3 1.97", "80 In4 1.021 1.56 0.8 1.30", "81 In4 1.013 1.51 0.7 1.10", "82 In3 1.004 1.62 0.4 0.00", "83 In3 0.965 2.29 0.2 0.70", "84 In3 0.988 1.82 0.7 1.26", "85 In4 0.987 1.93 0.5 1.09", "86 In4 0.986 1.82 0.8 1.17", "87 In4 0.972 2.08 0.9 1.14", "88 In4 0.977 1.86 1.1 0.89", "89 In4 0.983 1.81 0.8 1.04", "90 In4 0.992 1.71 0.5 1.08", "91 In4 0.980 1.93 0.6 1.55", "92 In3 0.976 1.94 0.5 0.22", "93 In4 1.012 1.53 0.5 1.07", "95 In4 1.035 1.58 0.5 1.27", "96 In4 0.994 1.68 0.3 1.39", "97 In4 1.018 1.53 2.1 0.66", "98 In3 0.976 2.24 0.4 1.03", "99 In4 0.973 2.06 1.1 0.65", "100 In4 1.000 1.76 0.6 1.57", "101 In4 1.017 1.57 0.4 0.96", "102 In4 1.014 1.69 0.5 1.47", "103 In4 1.016 1.48 0.8 1.28", "104 In3 1.001 1.62 0.8 0.24", "105 In4 0.967 2.17 0.3 1.58", "106 In4 0.997 1.69 0.3 0.89", "107 In4 0.985 1.76 0.3 0.99", "108 In4 0.966 2.32 0.8 0.76", "109 In4 0.972 2.26 0.3 1.61", "110 In3 0.972 2.17 0.8 0.80", "111 In4 1.005 1.73 0.7 1.07", "112 In3 1.029 1.60 0.9 0.64", "113 In3 1.032 1.52 0.5 0.08", "114 In4 0.985 1.95 0.4 1.94", "115 In4 1.021 1.56 0.5 1.24", "116 In4 0.986 1.72 0.6 0.71", "117 In4 1.037 1.44 0.8 0.89", "118 In4 1.000 1.63 1.2 1.05", "119 In4 0.984 2.02 2.1 1.05", "120 In4 1.002 1.77 0.7 1.69", "121 In4 0.973 2.41 2.1 0.92", "122 In4 0.985 1.86 0.4 1.55", "123 In4 0.975 2.64 0.4 1.75", "124 In3 0.975 2.33 0.3 0.55", "125 In4 1.050 1.49 0.8 0.80", "126 In4 0.971 2.27 0.3 1.30", "127 In4 0.982 1.82 0.8 1.00", "128 In3 0.987 1.62 0.8 0.99", "129 In4 0.988 1.83 0.5 0.72", "130 In3 1.030 1.53 0.4 0.10", "131 In4 1.040 1.43 0.8 1.18", "132 In3 0.994 1.64 0.7 0.37", "133 In4 1.026 1.55 0.8 1.23", "134 In4 1.045 1.47 0.7 0.82", "135 In4 1.020 1.53 0.3 1.71", "136 In4 0.975 2.23 0.9 0.66", "137 In3 1.001 1.79 0.5 1.06", "138 In4 0.974 2.48 0.4 1.27", "139 In3 0.992 1.73 0.9 0.73", "140 In4 0.993 1.69 0.3 1.68", "141 In4 0.992 1.68 0.5 0.34", "142 In3 0.975 2.18 0.8 1.05", "143 In4 0.977 2.21 1.0 1.21", "144 In3 0.983 1.92 0.3 1.45", "145 In4 1.010 1.64 0.4 1.23", "146 In3 1.085 1.38 0.8 0.36", "147 In3 0.971 1.98 0.8 1.00", "148 In4 0.990 1.95 1.1 1.45", "149 In3 1.061 1.45 0.7 0.18"], "mean_eV": 1.03, "standard_deviation_eV": 0.43, "mean_by_metals_eV": {"In3": "0.67 at 24 sites", "In4": "1.16 at 64 sites"}}, "O_on_which_no_minimum_was_kept": {"In3": 1, "In4": 1}, "cell's_gap_eV": {"r²SCAN": 0.78, "HSE06": 1.74, "DD-PBE0": 2.32, "HISS": 2.67, "HSE06, relaxed": 1.84}, "lowest_at_charge_+1": [{"site": "O 82 (In3)", "its_metals_in_the_perfect_film_(and_how_many_O_each_has)": "In at 2.03 Å (5 O), In at 2.12 Å (6 O), In at 2.13 Å (6 O)", "hydrogen_is": "a hydroxyl", "hydrogen": [{"nearest_O_Å": 1.004, "next_O_Å": 1.62, "between_those_O_Å": 2.6, "nearest_O's_metals": "In at 2.15 Å (5 O), In at 2.22 Å (6 O), In at 2.28 Å (6 O)", "Bader_charge_e": 0.62}], "H's_wavenumbers_cm⁻¹": [2957, 1169, 1053], "film's_change": {"furthest_move": "O by 0.38 Å", "bonds_broken": "1 In–O", "bonds_made": "1 In–O"}, "atoms_within_3.5_Å_xyz": "H 0.00 0.00 0.00; O 0.92 -0.17 0.36; O -1.37 -0.06 -0.86; In 1.35 -1.65 -1.24; O 0.96 0.21 -2.30; O -0.99 1.03 2.12; In 0.84 0.06 2.50; In 2.21 1.26 -0.87; In -2.40 1.21 0.38; In -2.26 -2.00 -0.88; O 1.23 3.00 -0.20; O -0.38 -2.84 -1.70; In -1.49 0.46 -2.97; O 0.72 -1.99 2.76; O 3.28 -0.73 -0.98", "formation_energy_eV": {"r²SCAN": -1.94, "HSE06": -1.83, "DD-PBE0": -1.57, "HISS": -1.49, "HSE06, relaxed": -1.81}}, {"site": "O 82 (In3)", "its_metals_in_the_perfect_film_(and_how_many_O_each_has)": "In at 2.03 Å (5 O), In at 2.12 Å (6 O), In at 2.13 Å (6 O)", "hydrogen_is": "a hydroxyl", "hydrogen": [{"nearest_O_Å": 0.997, "next_O_Å": 1.68, "between_those_O_Å": 2.65, "nearest_O's_metals": "In at 2.17 Å (5 O), In at 2.24 Å (6 O), In at 2.27 Å (6 O)", "Bader_charge_e": 0.62}], "H's_wavenumbers_cm⁻¹": [3100, 1118, 1041], "film's_change": {"furthest_move": "O by 0.75 Å", "move_over_0.5_Å": "1 O", "bonds_made": "1 In–O"}, "atoms_within_3.5_Å_xyz": "H 0.00 0.00 0.00; O 0.91 -0.18 0.36; O -1.41 -0.04 -0.91; O 1.00 0.19 -2.28; In 1.38 -1.68 -1.24; O -1.00 1.05 2.05; In 0.83 0.03 2.51; In 2.18 1.27 -0.86; In -2.45 1.25 0.30; In -2.13 -2.04 -0.83; O 1.16 3.05 -0.17; O -0.35 -2.83 -1.77; In -1.62 0.43 -3.02; In 0.15 3.08 1.65", "formation_energy_eV": {"r²SCAN": -1.91, "HSE06": -1.77, "DD-PBE0": -1.51, "HISS": -1.42, "HSE06, relaxed": -1.74}}], "lowest_H⁻_at_charge_−1,_from_150_starts": [{"hydrogen_is": "H on metal", "hydrogen": [{"nearest_O_Å": 2.571, "its_metals": "In at 1.81 Å (5 O), In at 1.92 Å (5 O)", "Bader_charge_e": -0.43}], "H's_wavenumbers_cm⁻¹": [1708, 764, 701], "film's_change": {"furthest_move": "O by 0.44 Å"}, "atoms_within_3.5_Å_xyz": "H 0.00 0.00 0.00; In 0.86 0.88 1.33; In -0.83 0.12 -1.73; O 0.68 -1.49 -1.98; O -1.24 0.95 2.12; O -1.04 2.19 -1.10; O 2.41 1.16 -0.30; O -2.65 -0.45 -0.62; O 1.90 -1.02 1.72; O -0.80 -2.77 0.67; In 2.37 -0.25 -1.88; O 0.88 1.20 -2.72; O 0.67 3.07 0.89; In 1.25 2.78 -1.28; In -2.97 -0.28 1.46; In -1.57 2.83 0.90", "formation_energy_eV": {"r²SCAN": 1.27, "HSE06": 1.18, "DD-PBE0": 0.92, "HISS": 0.78, "HSE06, relaxed": 1.12}}, {"hydrogen_is": "H on metal", "hydrogen": [{"nearest_O_Å": 2.531, "its_metals": "In at 1.82 Å (6 O), In at 1.96 Å (5 O)", "Bader_charge_e": -0.44}], "H's_wavenumbers_cm⁻¹": [1626, 800, 588], "film's_change": {"furthest_move": "O by 0.80 Å", "move_over_0.5_Å": "2 O", "bonds_made": "2 In–O"}, "atoms_within_3.5_Å_xyz": "H 0.00 0.00 0.00; In 0.40 0.00 -1.78; In -0.47 -0.95 1.65; O -1.40 1.49 -1.50; O -2.01 0.39 1.61; O 2.58 0.13 -0.52; O 1.34 -2.05 1.27; O 0.70 -2.25 -1.47; O 0.78 0.53 2.64; O -1.77 -2.36 0.67; In 2.62 -0.16 1.67; In -2.97 0.93 -0.16; O -1.45 -0.95 -2.64; O 1.33 2.07 -2.27; In -1.43 -2.72 -1.52", "formation_energy_eV": {"r²SCAN": 1.46, "HSE06": 1.4, "DD-PBE0": 1.14, "HISS": 1.0, "HSE06, relaxed": 1.34}}], "level_(+1/−1)_with_H⁻_alone_at_−1,_from_the_conduction_edge_eV": {"r²SCAN": 1.6, "HSE06": 1.51, "DD-PBE0": 1.24, "HISS": 1.13, "HSE06, relaxed": 1.46}, "methods_agree_on_its_sign": true, "lowest_hydroxyls_beside_two_trapped_electrons_at_charge_−1,_from_316_starts": [{"hydrogen_is": "a hydroxyl", "hydrogen": [{"nearest_O_Å": 0.968, "next_O_Å": 2.25, "between_those_O_Å": 3.09, "nearest_O's_metals": "In at 2.09 Å (6 O), In at 2.16 Å (5 O)", "Bader_charge_e": 0.58}], "trapped_electrons": {"of_the_highest_filled_level": "In with 4 O has 20% (and gains 0.59 e), In with 5 O has 12% (and gains 0.28 e)", "closest_of_those_metals": "In–In at 2.90 Å, against 3.43 in the perfect film"}, "H's_wavenumbers_cm⁻¹": [3701, 854, 608], "film's_change": {"furthest_move": "O by 2.04 Å", "move_over_0.5_Å": "1 O", "bonds_broken": "1 In–O"}, "atoms_within_3.5_Å_xyz": "H 0.00 0.00 0.00; O -0.88 -0.40 -0.04; O 1.58 0.80 1.39; O -0.42 2.44 -0.72; In -0.96 -1.79 -1.60; O 1.35 -2.09 -0.77; O -0.13 0.04 -2.64; In -1.68 -1.18 1.81; O -1.38 0.91 2.32; In 2.58 -1.01 0.77; In 1.81 2.62 0.34; In -1.35 2.73 1.15; O 1.38 -2.38 1.92; In -1.61 1.69 -2.45; In 0.64 0.79 3.27", "formation_energy_eV": {"r²SCAN": 1.05, "HSE06": 0.99, "DD-PBE0": 0.74, "HISS": 0.87, "HSE06, relaxed": 0.92}, "notes": ["Here, in r²SCAN, HSE06, HISS and relaxed HSE06, the highest filled level lies over the conduction edge or within 0.3 eV of it, so in a larger cell the band may take its electrons."]}, {"hydrogen_is": "a hydroxyl", "hydrogen": [{"nearest_O_Å": 0.981, "next_O_Å": 1.92, "between_those_O_Å": 2.87, "nearest_O's_metals": "In at 2.12 Å (5 O), In at 2.36 Å (4 O), In at 2.36 Å (6 O)", "Bader_charge_e": 0.58}], "trapped_electrons": {"of_the_highest_filled_level": "In with 4 O has 21% (and gains 0.64 e), In with 4 O has 14% (and gains 0.42 e)", "closest_of_those_metals": "In–In at 2.77 Å, against 3.45 in the perfect film"}, "H's_wavenumbers_cm⁻¹": [3413, 1026, 848], "film's_change": {"furthest_move": "O by 1.28 Å", "move_over_0.5_Å": "2 O and 1 In", "bonds_broken": "4 In–O", "bonds_made": "2 In–O"}, "atoms_within_3.5_Å_xyz": "H 0.00 0.00 0.00; O 0.75 0.62 0.08; O -1.19 -1.41 -0.53; O -1.98 1.39 0.60; O -0.31 -0.60 2.40; In -0.26 2.47 0.29; In 1.05 -2.21 -0.66; O 0.79 -0.98 -2.28; In -2.35 -0.62 1.07; In 1.54 0.99 -2.11; In 1.58 0.45 2.29; In -1.35 -0.58 -2.49; O -0.53 1.44 -2.67; O 2.91 -1.73 0.20; O 0.50 -3.28 1.08", "formation_energy_eV": {"r²SCAN": 1.15, "HSE06": 0.93, "DD-PBE0": 0.67, "HISS": 0.61, "HSE06, relaxed": 0.88}, "notes": ["Here, in r²SCAN, the highest filled level lies over the conduction edge or within 0.3 eV of it, so in a larger cell the band may take its electrons."]}, {"hydrogen_is": "a hydroxyl", "hydrogen": [{"nearest_O_Å": 0.967, "next_O_Å": 2.3, "between_those_O_Å": 2.75, "nearest_O's_metals": "In at 2.09 Å (6 O), In at 2.20 Å (6 O)", "Bader_charge_e": 0.57}], "trapped_electrons": {"of_the_highest_filled_level": "In with 4 O has 19% (and gains 0.59 e), In with 4 O has 15% (and gains 0.44 e)", "closest_of_those_metals": "In–In at 3.05 Å, against 3.53 in the perfect film"}, "H's_wavenumbers_cm⁻¹": [3721, 951, 616], "film's_change": {"furthest_move": "O by 2.31 Å", "move_over_0.5_Å": "4 O", "bonds_broken": "4 In–O", "bonds_made": "4 In–O"}, "atoms_within_3.5_Å_xyz": "H 0.00 0.00 0.00; O 0.48 -0.80 -0.24; O -1.83 -0.64 1.24; O -1.32 0.39 -1.87; In -0.36 -2.08 1.34; In 0.38 -1.01 -2.31; O 1.01 -0.61 2.34; O 0.02 2.46 1.38; In -2.89 -0.20 -0.53; O 1.47 0.96 -2.53; In -0.21 2.27 -2.14; In 2.78 1.35 -0.59; O 3.17 -0.76 -0.56; In 0.27 1.33 3.07; In 2.70 -1.52 1.32", "formation_energy_eV": {"r²SCAN": 1.24, "HSE06": 1.13, "DD-PBE0": 0.88, "HISS": 0.88, "HSE06, relaxed": 1.08}, "notes": ["Here, in r²SCAN, the highest filled level lies over the conduction edge or within 0.3 eV of it, so in a larger cell the band may take its electrons.", "The film doesn't go back once this form is undone, but in r²SCAN stays 2.10 eV over where it began, which could hide a gain of its own."]}], "that_level_with_the_lower_of_H⁻_and_a_hydroxyl_beside_two_trapped_electrons_eV": {"r²SCAN": 1.49, "HSE06": 1.38, "DD-PBE0": 1.12, "HISS": 1.05, "HSE06, relaxed": 1.34}, "methods_agree_on_that_one's_sign": true, "note_on_it": "In r²SCAN it rests on a shallow trap, whose electrons the band may take in a larger cell.", "notes": ["The defect was undone at 58 minima of charge +1, and the film gained under 0.05 eV at each."], "run_times": ["rough r²SCAN relaxations of a search, in our DFT code, 158 runs (150 to 151 atoms): 46 to 2,820 s each on 4 vCPUs (AMD EPYC, Intel Xeon).", "r²SCAN single points at the search's sites, with the search for lower states, in our DFT code, 3 runs (151 atoms): 3,266 to 4,777 s each on 8 vCPUs (Intel Xeon).", "r²SCAN single points at the search's sites, with the search for lower states, in our DFT code (151 atoms): 75 s on one H100.", "r²SCAN relaxation and single point, in our DFT code, 17 runs (150 to 151 atoms): 135 to 561 s each on 8 vCPUs (AMD EPYC, Intel Xeon).", "single points in HSE06, DD-PBE0, HISS, with the search for lower states, in our DFT code, 30 runs (150 to 151 atoms): 34 to 72 s each on one H100.", "HSE06 relaxation and single point, in our DFT code, 15 runs (150 to 151 atoms): 19 to 38 s each on one H100.", "single points in r²SCAN, HSE06, DD-PBE0, HISS, with the search for lower states, in our DFT code (150 atoms): 3,987 s on 32 vCPUs (Intel Xeon).", "single points in HSE06, with the search for lower states, in our DFT code (150 atoms): 543 s on 32 vCPUs (AMD EPYC).", "the whole cell's rough r²SCAN force constants, by finite differences, in our DFT code, 17 runs (151 atoms): 102 to 141 s each on one H100.", "r²SCAN saddle search and single point, in our DFT code, 15 runs (151 atoms): 152 to 562 s each on 8 vCPUs (AMD EPYC, Intel Xeon).", "HSE06 saddle search and single point, in our DFT code, 15 runs (151 atoms): 25 to 41 s each on one H100.", "the whole cell's rough r²SCAN force constants, by finite differences, in our DFT code, 5 runs (151 atoms): 1,867 to 2,691 s each on 16 vCPUs (AMD EPYC, Intel Xeon).", "the molecule H₂ in each method, in our DFT code (2 atoms): 105 s on 8 vCPUs (AMD EPYC).", "r²SCAN force constants by finite differences, in our DFT code, 12 runs (151 atoms): 149 to 461 s each on 8 vCPUs (AMD EPYC, Intel Xeon)."]}